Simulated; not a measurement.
{"formula": "Rb2MoOF5", "space_group": "I4mm", "property": "orbital make-up of the electronic states", "method": {"name": "r²SCAN+U (U = 2.7 eV on Mo), with Löwdin's projections of the states", "program": "our DFT code", "known_error": "In our tests on eleven compounds of Cr to Ni, VASP's U, which acts on other orbitals than our DFT code's, gave the d states 1 to 9 points more of the valence edge, in one made the lowest empty state another band's, and moved the d states' centre up by up to 0.4 eV and the anion's p down by up to 0.6 in the five where those were compared, while another choice of orbitals often changes a share by 10 to 60% of itself."}, "notes": ["Our DFT code projects the states on free atoms' orbitals, made orthogonal by Löwdin's method, and our own script averages over energy, so counts and shares are approximate.", "A shell's centre is the mean energy of the middle 80% of its filled states, over all its element's atoms, and its marks are the means around their 10% and 90% points. Its count includes its share of the bonds, so a formally empty shell has one too.", "What a shell has below the lowest energy that is counted, as in the 2s bands of N, O and F, is left out, so its count can be short.", "Energies are from the valence-band top, and states are counted down to −12 eV, or −17 for Rb 4p. A shell may have gaps between its marks, so its centre is a mean and needn't be a level. Weight in a distant band can pull a mark far out, and the centre too.", "The U lowers the filled states of the shell that it acts on and raises the empty ones, so these figures depend on its size.", "The shares of the highest filled and the lowest empty state are means over any states that are degenerate with them. Those within 0.3 eV can differ, since a flatter band nearby can outweigh that state.", "The rest of the states lies in shells that aren't named, such as most elements' outer s, or in no orbital, as between the atoms. Most metals' empty p shells aren't projected on, so their neighbours' counts and shares take in part of that weight.", "These states are calculated without spin–orbit coupling, which would split Rb 4p.", "The remaining notes are on the crystal's structure and ground state.", "The gap in r²SCAN+U may be too narrow, but a U on Mo or W can also open a gap in a crystal that is really a metal.", "r²SCAN+U can choose the wrong magnetic order, or give one to a crystal that really has none.", "A U can give moments to a compound with one d electron that really has none, as it does the metal SrVO₃, and VO₂, whose ions really pair."], "caution": "The crystal's structure or ground state is in some doubt; see the notes after the results.", "structure": {"cell": {"a": 6.184, "c": 8.603}, "sites": [["Rb", "4b", 0, 0.5, 0], ["Mo", "2a", 0, 0, 0.239], ["O", "2a", 0, 0, 0.0411], ["F", "2a", 0, 0, 0.4727], ["F", "8c", 0.2234, 0.2234, 0.2637]], "relaxed_in": "r²SCAN+U (U = 2.7 eV on Mo)", "starting_structure": "a calculated one from the Alexandria database"}, "values": {"filled_shells": {"Rb 4p": {"electrons_per_atom": 6.0, "centre_eV": -9.25, "lower_mark_eV": -9.4, "upper_mark_eV": -9.1}, "Mo 4d": {"electrons_per_atom": 3.3, "centre_eV": -4.62, "lower_mark_eV": -5.8, "upper_mark_eV": -0.1}, "O 2p": {"electrons_per_atom": 4.6, "centre_eV": -3.26, "lower_mark_eV": -5.3, "upper_mark_eV": -2.5}, "F 2p": {"electrons_per_atom": 5.6, "centre_eV": -3.82, "lower_mark_eV": -5.5, "upper_mark_eV": -2.7}}, "shares_within_0.3_eV_of_the_valence_band_top_percent": {"Mo 4d": 57, "F 2p": 39, "the rest": 3}, "shares_within_0.3_eV_of_the_conduction_band_bottom_percent": {"Mo 4d": 61, "O 2p": 23, "F 2p": 11, "the rest": 6}, "shares_of_the_highest_filled_state_percent": {"Mo 4d": 57, "F 2p": 40, "the rest": 2}, "shares_of_the_lowest_empty_state_percent": {"Mo 4d": 60, "O 2p": 22, "F 2p": 9, "the rest": 9}, "other_spins_edge_below_the_valence_band_top_eV": 2.46, "other_spins_edge_above_the_conduction_band_bottom_eV": 0.59, "top_and_bottom_have_opposite_spins": false}, "ground_state": {"method": "r²SCAN+U", "program": "our DFT code", "energy_above_hull_meV_per_atom": 4, "magnetic_order": "ferromagnetic", "kind_of_order_is_decided_in_this_method": false}, "notes_on_the_results": {"notes": ["The highest energy at which Rb 4p holds most of the states is −9.10 eV, and the next band begins 3.05 eV above that.", "The remaining notes are on the crystal's structure and ground state.", "The magnetic order is undecided, since the lowest states are too close to rank with confidence.", "The gap depends on the order: in r²SCAN+U and on the same k-points, another state, with opposed spins and no net moment, has a gap that is 0.09 eV wider.", "The electrons with a U may settle in several states, and this is the lowest that a search found in this cell."]}, "run_times": {"this_property": ["Our DFT code, r²SCAN+U single point with density of states (9 atoms, 6×6×6 k-mesh, 13×13×13 k-mesh for the density of states, spin-polarised): 57 s on 16 vCPUs (Intel Xeon)."]}}